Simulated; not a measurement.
{"formula": "TlAsS2", "space_group": "P2_1/c", "property": "relaxed structure and ground state", "method": {"name": "BLYP", "program": "dft", "in_general": "The crystal is relaxed with density functional theory in a plane-wave PAW code, using BLYP, a GGA functional, with spin. DFT starts from a learned potential's guess (PET-MAD or PET-OMat) where that lies near the starting structure, and from the starting structure too where the guess goes far. A few collinear magnetic orders are tried wherever a moment survives, and the relaxation keeps the starting symmetry unless such an order lowers it. All this is at 0 K, for perfectly ordered crystals, without zero-point energy, spin–orbit coupling, a Hubbard U or long-range dispersion forces.", "caveats": ["Spin–orbit coupling, which is left out, may narrow this gap. In our tests on 202 insulators with thallium, pooled over methods from PBE and r²SCAN to hybrids and G₀W₀, it took 0.15 eV off the gap in the median, and up to 1.0."]}, "structure": {"cell": {"a": 6.659, "b": 12.176, "c": 15.396, "beta": 110.1}, "sites": [["Tl", "4e", 0.1219, 0.1594, 0.0834], ["Tl", "4e", 0.261, 0.5737, 0.853], ["As", "4e", 0.2403, 0.6468, 0.2125], ["As", "4e", 0.4872, 0.1127, 0.8504], ["S", "4e", 0.1741, 0.5838, 0.6427], ["S", "4e", 0.2839, 0.0462, 0.6986], ["S", "4e", 0.3195, 0.6746, 0.3635], ["S", "4e", 0.4391, 0.1993, 0.3152]], "relaxed_in": "BLYP", "starting_structure": "a measured one from the Crystallography Open Database", "before_relaxation": {"space_group": "P2_1/c", "cell": {"a": 6.114, "b": 11.313, "c": 12.296, "beta": 104.21}, "sites": [["Tl", "4e", 0.1628, 0.1879, 0.0523], ["Tl", "4e", 0.2644, 0.5557, 0.8989], ["As", "4e", 0.227, 0.6649, 0.1948], ["As", "4e", 0.466, 0.0863, 0.8647], ["S", "4e", 0.188, 0.557, 0.651], ["S", "4e", 0.271, 0.039, 0.683], ["S", "4e", 0.285, 0.689, 0.378], ["S", "4e", 0.425, 0.212, 0.333]]}}, "values": {"volume_Å3_per_atom": 36.63, "density_g_per_cm3": 3.89, "formation_energy_eV_per_atom": -0.316, "band_gap_eV": 1.84, "least_direct_gap_eV": 1.84, "magnetic_order": "none"}, "measured": ["Measured at an unlisted temperature: a = 6.114 Å, b = 11.313 Å, c = 12.296 Å and β = 104.21° (Balić-Žunić et al., Neues Jahrbuch für Mineralogie, Abhandlungen 168, 213, 1995; COD 9011731). The relaxed volume is 42.2% larger. In the measured cell, the relaxed fractional coordinates put the farthest atom 0.60 Å from its measured place. One Tl atom's nearest Tl in the measured crystal lies at 3.54 Å, and in the relaxed one those two lie 4.89 Å apart. One As atom's 3 nearest S in the measured crystal lie at a mean of 2.28 Å, and in the relaxed one the same atoms lie at a mean of 2.34 Å. Either the calculation or the measurement may be at fault, since published coordinates are often much less sure than the cell."], "notes_on_the_results": {"notes": ["Relaxed TlAsS₂: space group P2_1/c, 32 atoms in the primitive cell, 36.63 Å³ per atom, 3.89 g/cm³", "Neighbours: Tl1 has 5 S at 3.08 to 3.53 Å [1 more S at 3.98 Å]. Tl2 has 5 S at 3.09 to 3.64 Å. As1 and As2 have 3 S at 2.23 to 2.40 Å [AsS₃ trigonal pyramid]. S1 has 1 As at 2.25 Å and 3 Tl (1 at 3.08, 1 at 3.09 and 1 at 3.48 Å). S2 and S4 have 2 As at 2.35 to 2.40 Å (104 to 107° apart) and 2 Tl at 3.40 to 3.64 Å. S3 has 1 As at 2.23 Å and 3 Tl (1 at 3.09, 1 at 3.32 and 1 at 3.53 Å). The shortest Tl–As distance is 4.01 Å.", "The strongest bonds, judged by their lengths, form a three-dimensional network, which would be layers without the Tl–S bonds of 3.48 Å or more.", "DFT ends in this structure both from the starting structure and from a learned potential's guess.", "Formation energy: −0.316 eV per atom, from hcp Tl (space group P6_3/mmc), grey As (space group R-3m) and orthorhombic S₈ (space group Fddd).", "Magnetism: no moments survive from a start with parallel spins.", "Band gap (BLYP): 1.84 eV, direct, at the zone-boundary point k = (0.5, 0, 0). Spin–orbit coupling, which is left out, may narrow this gap. In our tests on 202 insulators with thallium, pooled over methods from PBE and r²SCAN to hybrids and G₀W₀, it took 0.15 eV off the gap in the median, and up to 1.0. Here k is in the reciprocal axes of the conventional cell."]}, "run_times": {"this_calculation": ["The learned potential PET-MAD, first guess at the structure, which DFT may not use (32 atoms): 12 s on 4 vCPUs (Intel Xeon).", "BLYP single point, 2 runs (32 atoms, 12 k-points, spin-polarised): 82 to 83 s each on 4 vCPUs (Intel Xeon).", "BLYP relaxation, 5 runs (32 atoms): from 8 s (8 k-points, 2 steps) to 75 s (12 k-points, 14 steps) on 16 vCPUs, summing to 2.8 min.", "BLYP single point with band energies, 2 runs (32 atoms, 8 k-points): 18 s (bands at 11 k-points) and 34 s (bands at 39 k-points) on 16 vCPUs (Intel Xeon).", "Together these used 70 vCPU-minutes."]}}